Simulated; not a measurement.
{"formula": "NbMnNi4", "space_group": "C2/m", "property": "magnetic moments under pressure", "method": {"name": "r²SCAN, from cells of slightly less and more volume with the shape and atoms relaxed, at 0 K", "program": "dft", "known_error": "In our tests of r²SCAN on three strongly magnetic metals, the net moment's fall with pressure was within 12% of the measured one in two of them, but three times too small in YFe₂, and in 29 crystals whose d ln m/d ln V was 1 or more, another meta-GGA found no magnetic order in half, and typically differed by a factor of two in the rest."}, "notes": ["The remaining notes are on the crystal's structure and ground state.", "r²SCAN can give a metal moments that are too large, or that the real one lacks, and can choose the wrong order."], "values": {"log_moment_slope_with_log_volume": 0.92, "hydrostatic_bulk_modulus_GPa": 189}, "structure": {"cell": {"a": 8.269, "b": 3.397, "c": 5.496, "beta": 109.88}, "sites": [["Nb", "2a", 0, 0, 0], ["Mn", "2c", 0, 0, 0.5], ["Ni", "4i", 0.3328, 0, 0.661], ["Ni", "4i", 0.3332, 0, 0.1707]], "relaxed_in": "r²SCAN", "starting_structure": "a calculated one from the Alexandria database"}, "ground_state": {"method": "r²SCAN", "program": "dft", "energy_above_hull_meV_per_atom": 109, "magnetic_order": "antiferromagnetic"}, "notes_on_the_results": {"notes": ["With 2% less and more volume (steps of 0.02 in ln V), and the shape and atoms relaxed, in the same magnetic order, the pressure changes by +3.96 and −3.60 GPa, which is a bulk modulus of 189 GPa. Each 1% of volume changes a by 0.38%, b by 0.13% and c by 0.51%, and the angles too.", "The integral of the spin density's size, which is 0.78 μB per atom, changes by −1.87% when squeezed and by +1.81% when stretched, so d ln m/d ln V is 0.92."]}, "run_times": {"this_property": ["r²SCAN relaxation in a fixed cell, 7 runs (12 atoms, 735 k-points, spin-polarised): from 68 s (2 steps) to 1.7 min (3 steps) on 16 vCPUs (Intel Xeon), summing to 9.2 min."]}}